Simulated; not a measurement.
{"formula": "RbAuBr3", "space_group": "C2/m", "property": "electronic permittivity and Born charges", "method": {"name": "HSE06 perturbation theory, with the ions held, on the structure from r²SCAN+rVV10", "program": "dft", "known_error": "In our tests of HSE06 on 19 crystals without moments, the electronic permittivity was typically 2% from the measured one, and at worst 35% too low."}, "notes": ["The indices and the reflectance, at normal incidence, hold well below the gap and above the vibrations, and the polarisability is by Clausius and Mossotti's relation. A single permittivity is a mean over directions, and the single index and the reflectance follow from the mean electronic permittivity. The principal indices are listed lowest first, and the birefringence is their spread.", "Tensors have x along a and y in the plane of a and b, and a Born tensor is that of the atom at its site's listed position, with a row for each direction of the field. An element's sites are numbered in the structure's order.", "The structure's stability wasn't tested in HSE06.", "The values leave out spin–orbit coupling."], "caution": "Some of these results are doubtful; see the notes after them.", "structure": {"cell": {"a": 12.751, "b": 7.342, "c": 8.022, "beta": 120.32}, "sites": [["Rb", "4i", 0.2656, 0, 0.7676], ["Au", "2a", 0, 0, 0], ["Au", "2d", 0, 0.5, 0.5], ["Br", "4i", 0.279, 0, 0.3467], ["Br", "8j", 0.0308, 0.2382, 0.8082]], "relaxed_in": "r²SCAN+rVV10", "starting_structure": "a measured one from the Crystallography Open Database"}, "values": {"electronic_permittivity": 7.33, "refractive_index": 2.71, "principal_refractive_indices": [1.899, 2.866, 3.19], "birefringence": 1.291, "reflectance_below_the_gap": 0.212, "electronic_polarisability_Å3_per_formula_unit": 26.3, "electronic_permittivity_tensor": [[5.44, 0, -2.95], [0, 8.21, 0], [-2.95, 0, 8.34]], "born_charges_e": [{"site": "Rb", "mean": 1.29, "tensor": [[1.36, 0, 0], [0, 1.36, 0], [-0.06, 0, 1.15]]}, {"site": "Au1", "mean": 1.79, "tensor": [[1.74, 0, -0.16], [0, 2.53, 0], [-1.42, 0, 1.12]]}, {"site": "Au2", "mean": -0.17, "tensor": [[1.51, 0, 1.48], [0, -0.78, 0], [0.49, 0, -1.23]]}, {"site": "Br1", "mean": -1.18, "tensor": [[-1.48, 0, -0.02], [0, -0.96, 0], [-0.21, 0, -1.1]]}, {"site": "Br2", "mean": -0.46, "tensor": [[-0.75, -0.39, -0.32], [-0.78, -0.63, -0.05], [0.37, 0.58, 0.01]]}]}, "ground_state": {"method": "r²SCAN+rVV10", "program": "dft", "energy_above_hull_meV_per_atom": 0, "magnetic_order": "none"}, "notes_on_the_results": {"notes": ["The DFT code puts the error of ε∞ from its k-points at 0.19, or 2.6% of its mean, which is within the 5% that we allow.", "Where the gap without exact exchange is narrow or closed, as it is here, HSE06's electronic permittivity can be far off.", "The remaining notes are on the crystal's structure and ground state.", "In r²SCAN+rVV10, a gap as narrow as this crystal's is often half the real one, or less."]}, "run_times": {"this_property": ["HSE06 single point (10 atoms, 3×3×3 k-mesh): 16 s on 16 vCPUs (AMD EPYC).", "HSE06 DFPT permittivity and Born charges with their ground state (10 atoms, 3×3×3 k-mesh, 640-point non-uniform k-mesh for the field's response in a reduced basis, 2×2×2 k-mesh for the exact exchange in that response): 23 min on 32 vCPUs (AMD EPYC).", "Together these used 13 vCPU-hours."]}}